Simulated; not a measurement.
{"formula": "Sr2MgRhZn6", "space_group": "R-3m", "property": "orbital make-up of the electronic states", "method": {"name": "r²SCAN, with Löwdin's projections of the states", "program": "our DFT code", "known_error": "In our tests on 61 crystals, our DFT code and VASP agreed within 0.05 eV on a centre and 1 point on a share nine times in ten, but another choice of orbitals often changes a share by 10 to 60% of itself, and typically moves a centre by 0.1 eV, or by 0.3 for an early metal's d and 0.7 for a metal's p."}, "notes": ["Our DFT code projects the states on free atoms' orbitals, made orthogonal by Löwdin's method, and our own script averages over energy, so counts and shares are approximate.", "A shell's centre is the mean energy of the middle 80% of its filled states, over all its element's atoms, and its marks are the means around their 10% and 90% points. Its count includes its share of the bonds, so a formally empty shell has one too.", "In our tests against measurement (in arXiv:1505.05245 and arXiv:2007.11150), r²SCAN put the d states of Zn and Cd 1.6 to 3.2 eV too high.", "Energies are from the Fermi level, and states are counted down to −12 eV, or −17 for Zn 3d. A shell may have gaps between its marks, so its centre is a mean and needn't be a level. Weight in a distant band can pull a mark far out, and the centre too.", "Densities of states are of both spins, and are converged to about 5%, except beside narrow peaks and in dips. Those at the Fermi level are averaged over about 0.1 eV, so beside a steep edge they take in its tail.", "The empty d shell of Sr is projected on for the shares, and not for the counts.", "The d shell of Sr is wide enough to take in part of the neighbours' states, so its weight at the Fermi level can be too high."], "caution": "Some of these results are doubtful; see the notes after them.", "values": {"filled_shells": {"Rh 4d": {"electrons_per_atom": 9.0, "centre_eV": -2.57, "lower_mark_eV": -4.3, "upper_mark_eV": -1.1}, "Zn 3d": {"electrons_per_atom": 10.0, "centre_eV": -7.43, "lower_mark_eV": -7.9, "upper_mark_eV": -7.1}}, "states_at_the_fermi_level_per_eV_per_atom": 0.51, "mean_states_per_eV_per_atom_in_ranges_from_the_fermi_level": {"−1.5 to 0 eV": 0.39, "−0.3 to 0 eV": 0.52, "0 to 0.3 eV": 0.52, "0 to 1.5 eV": 0.5}, "shares_at_the_fermi_level_percent": {"Sr 4d": 34, "Rh 4d": 11, "Zn 3d": 1, "the rest": 54}, "states_at_the_fermi_level_per_eV_per_atom_of_its_element": {"Sr 4d": 0.87, "Rh 4d": 0.54, "Zn 3d": 0.009}}, "structure": {"cell": {"a": 6.52, "c": 35.25}, "sites": [["Sr", "6c", 0, 0, 0.104], ["Sr", "6c", 0, 0, 0.2777], ["Mg", "6c", 0, 0, 0.4268], ["Rh", "3a", 0, 0, 0], ["Rh", "3b", 0, 0, 0.5], ["Zn", "18h", 0.1286, 0.8714, 0.1904], ["Zn", "18h", 0.1348, 0.8652, 0.6391]], "relaxed_in": "r²SCAN", "starting_structure": "a calculated one from the Alexandria database"}, "ground_state": {"method": "r²SCAN", "program": "our DFT code", "energy_above_hull_meV_per_atom": 70, "magnetic_order": "none"}, "notes_on_the_results": {"notes": ["Within 1.5 eV of the Fermi level the density of states, per eV and atom and averaged over about 0.1 eV, is highest (0.67) at +0.35 eV. Within 1.5 eV of the Fermi level it is lowest (0.093) at −1.10 eV.", "The rest of the states lies in shells that aren't named, such as most elements' outer s, or in no orbital, as between the atoms. At the Fermi level it is so large that the named shells are a poor description. Most metals' empty p shells aren't projected on, so their neighbours' counts and shares take in part of that weight."]}, "run_times": {"this_property": ["Our DFT code, r²SCAN single point with density of states, 2 runs (20 atoms, 7×7×7 k-mesh, 12×12×12 k-mesh for the density of states): 2.6 to 2.9 min each on 16 vCPUs (Intel Xeon).", "Of these, the runs added for the analysis of the shells (methods run: r²SCAN) used 42 vCPU-minutes.", "Of these, the runs added for the analysis of the Fermi level (methods run: r²SCAN) used 46 vCPU-minutes.", "A calculation may also rest on runs that weren't added for it."]}}